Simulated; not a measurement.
{"formula": "Rb4Bi2O5", "space_group": "Cm", "property": "band gap", "method": {"name": "HSE06, without phonons or spin–orbit coupling, but for the values that name the coupling", "program": "dft", "known_error": "In our tests on crystals other than halides to which it gave 4 to 6 eV, HSE06 missed 14 measured band gaps by 0.4 eV on average, nearly always too narrow, and 28 edges of absorption by as much, either way."}, "notes": ["The change that spin–orbit coupling makes to the gap is from HSE06 made self-consistent with it.", "Coordinates of k are in the reciprocal axes of the conventional cell."], "structure": {"cell": {"a": 10.012, "b": 6.773, "c": 8.088, "beta": 99.18}, "sites": [["Rb", "2a", 0, 0, 0], ["Rb", "2a", 0.0156, 0, 0.5131], ["Rb", "2a", 0.3343, 0, 0.363], ["Rb", "2a", 0.6603, 0, 0.633], ["Bi", "2a", 0.3627, 0, 0.8413], ["Bi", "2a", 0.6688, 0, 0.1898], ["O", "2a", 0.5725, 0, 0.9387], ["O", "4b", 0.0695, 0.2718, 0.2776], ["O", "4b", 0.3755, 0.2253, 0.6806]], "relaxed_in": "r²SCAN", "starting_structure": "a calculated one from the Open Quantum Materials Database"}, "values": {"band_gap_eV": 4.01, "gap_type": "indirect", "valence_top_at": "zone-boundary point k = (1, 0, 0)", "conduction_bottom_at": "zone-boundary point k = (0.5, 0.5, −0.5)", "least_direct_gap_eV": 4.11, "least_direct_gap_at": "zone-boundary point k = (0.5, 0.5, −0.5)", "band_gap_with_spin_orbit_eV": 3.89, "least_direct_gap_with_spin_orbit_eV": 4.03}, "ground_state": {"method": "r²SCAN", "program": "dft", "energy_above_hull_meV_per_atom": 30, "band_gap_eV": 3.32, "band_gap_with_spin_orbit_eV": 3.25, "magnetic_order": "none"}, "notes_on_the_results": {"notes": ["The remaining notes are on the crystal's structure and ground state.", "Another structure of this formula, one built by analogy in space group P-1, lies 21 meV per atom below the crystal."]}, "run_times": {"this_property": ["HSE06 single point with band energies, 2 runs (11 atoms, 18 k-points): 14 s (bands at 2 k-points) and 18 s (bands at 5 k-points) on 16 vCPUs (Intel Xeon).", "HSE06+SOC single point with band energies (11 atoms, 18 k-points, bands at 2 k-points): 2.9 min on 16 vCPUs (Intel Xeon).", "Together these used 55 vCPU-minutes."]}}